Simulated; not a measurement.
{"series": "Crystals in P6_3/mmc with 6+6 Pt and 2+2 X in the primitive cell: Hall coefficients", "what_changes": "the element X, and at times its site or the structure's type", "about": "These values are gathered from the members' own records, and the series may have further members that aren't given here. A pair of members is compared in the methods that have both. The methods disagree on it if two put it in opposite orders, each by more than any stated margin, and it's otherwise too close to tell if one is within that margin. Signs are counted likewise. A percentage is null where the mean size is within the margin. Agreement between methods doesn't show that they're right.", "quantities": [{"quantity": "the mean weak-field Hall coefficient at 295 K, for equal mean free paths, in 1e-10 m³/C", "methods_and_checks": ["Plane-wave PAW DFT, on perfect crystals at zero pressure, some of which may really be disordered, or stable only at another pressure or temperature. The main method is r²SCAN. Every method takes the main one's 0 K lattice. The transport is semiclassical, and the scattering isn't calculated: all states are assumed to have equal paths. The mean is a third of the Hall tensor's trace, and is negative for electrons. Our Hall coefficients missed their lab check, which was fixed beforehand for equal paths. In 15 nonmagnetic compounds at room temperature, two of them silicides and none an aluminide, the main method's differed from the measured ones by a median 59%, with one sign wrong, and 5 of 14 elements' signs were wrong too. For equal times the compounds' differed by 57%, with no sign wrong. With the phonons' own scattering they differed by 39%, with no sign wrong, in the 14 that gave a value. Most of the measurements are of films or were read off figures, and three doubtful ones were left out. Other studies of three of our worst misses, which we looked for only afterwards, differ from those used by up to tenfold and lie nearer to ours, so these figures may overstate our errors up to twofold."], "members": [{"member": "TiPt3 (P6_3/mmc)", "r²SCAN": 28.6, "PBEsol": 20.8, "LAK": 35.1, "HSE06": 20.9, "r²SCAN with spin–orbit coupling": 24.8}, {"member": "ZrPt3 (P6_3/mmc)", "note": "For a field along at least one axis, the Hall coefficient's sign depends on the scattering. In r²SCAN its bands' parts of the mean Hall coefficient for equal paths nearly cancel, so unequal scattering could change even its sign. In r²SCAN its ρλ differs 2.1-fold between directions, so a polycrystal's Hall coefficient can lie far from this mean.", "r²SCAN": 4.52, "PBEsol": 5.0, "LAK": 4.55, "HSE06": 4.98, "r²SCAN with spin–orbit coupling": 5.66}, {"member": "HfPt3 (P6_3/mmc)", "note": "For a field along at least one axis, the Hall coefficient's sign depends on the scattering. In r²SCAN its bands' parts of the mean Hall coefficient for equal paths nearly cancel, so unequal scattering could change even its sign.", "r²SCAN": 7.05, "PBEsol": 7.8, "LAK": 7.47, "HSE06": 7.67, "r²SCAN with spin–orbit coupling": 12.0}], "agreement": {"margin": 0.05, "all methods": {"on_each_member's_sign": {"agree": 3, "disagree": 0}, "on_each_pair's_order": {"agree": 3, "disagree": 0}}, "PBEsol against r²SCAN": {"on_each_member's_sign": {"agree": 3, "disagree": 0}, "on_each_pair's_order": {"agree": 3, "disagree": 0}, "mean_difference": -2.19, "mean_absolute_difference_as_percent_of_the_mean_size": 22.5, "mean_absolute_difference_in_changes_between_members_as_percent_of_their_mean_size": 35.5}, "LAK against r²SCAN": {"on_each_member's_sign": {"agree": 3, "disagree": 0}, "on_each_pair's_order": {"agree": 3, "disagree": 0}, "mean_difference": 2.32, "mean_absolute_difference_as_percent_of_the_mean_size": 17.3, "mean_absolute_difference_in_changes_between_members_as_percent_of_their_mean_size": 26.9}, "HSE06 against r²SCAN": {"on_each_member's_sign": {"agree": 3, "disagree": 0}, "on_each_pair's_order": {"agree": 3, "disagree": 0}, "mean_difference": -2.21, "mean_absolute_difference_as_percent_of_the_mean_size": 21.9, "mean_absolute_difference_in_changes_between_members_as_percent_of_their_mean_size": 34.6}, "r²SCAN with spin–orbit coupling against r²SCAN": {"on_each_member's_sign": {"agree": 3, "disagree": 0}, "on_each_pair's_order": {"agree": 3, "disagree": 0}, "mean_difference": 0.763, "mean_absolute_difference_as_percent_of_the_mean_size": 24.6, "mean_absolute_difference_in_changes_between_members_as_percent_of_their_mean_size": 36.3}}}, {"quantity": "the mean weak-field Hall coefficient at 295 K, for equal relaxation times, in 1e-10 m³/C", "methods_and_checks": ["Plane-wave PAW DFT, on perfect crystals at zero pressure, some of which may really be disordered, or stable only at another pressure or temperature. The main method is r²SCAN. Every method takes the main one's 0 K lattice. The transport is semiclassical, and the scattering isn't calculated: all states are assumed to have equal times. The mean is a third of the Hall tensor's trace, and is negative for electrons. Our Hall coefficients missed their lab check, which was fixed beforehand for equal paths. In 15 nonmagnetic compounds at room temperature, two of them silicides and none an aluminide, the main method's differed from the measured ones by a median 59%, with one sign wrong, and 5 of 14 elements' signs were wrong too. For equal times the compounds' differed by 57%, with no sign wrong. With the phonons' own scattering they differed by 39%, with no sign wrong, in the 14 that gave a value. Most of the measurements are of films or were read off figures, and three doubtful ones were left out. Other studies of three of our worst misses, which we looked for only afterwards, differ from those used by up to tenfold and lie nearer to ours, so these figures may overstate our errors up to twofold."], "members": [{"member": "TiPt3 (P6_3/mmc)", "r²SCAN": 107.0, "PBEsol": 102.0, "LAK": 98.9, "HSE06": 162.0, "r²SCAN with spin–orbit coupling": 107.0}, {"member": "ZrPt3 (P6_3/mmc)", "note": "For a field along at least one axis, the Hall coefficient's sign depends on the scattering. In r²SCAN its bands' parts of the mean Hall coefficient for equal paths nearly cancel, so unequal scattering could change even its sign. In r²SCAN its ρλ differs 2.1-fold between directions, so a polycrystal's Hall coefficient can lie far from this mean.", "r²SCAN": 37.3, "PBEsol": 45.6, "LAK": 33.2, "HSE06": 36.7, "r²SCAN with spin–orbit coupling": 48.1}, {"member": "HfPt3 (P6_3/mmc)", "note": "For a field along at least one axis, the Hall coefficient's sign depends on the scattering. In r²SCAN its bands' parts of the mean Hall coefficient for equal paths nearly cancel, so unequal scattering could change even its sign.", "r²SCAN": 45.4, "PBEsol": 55.5, "LAK": 42.5, "HSE06": 45.9, "r²SCAN with spin–orbit coupling": 68.9}], "agreement": {"margin": 0.05, "all methods": {"on_each_member's_sign": {"agree": 3, "disagree": 0}, "on_each_pair's_order": {"agree": 3, "disagree": 0}}, "PBEsol against r²SCAN": {"on_each_member's_sign": {"agree": 3, "disagree": 0}, "on_each_pair's_order": {"agree": 3, "disagree": 0}, "mean_difference": 4.47, "mean_absolute_difference_as_percent_of_the_mean_size": 12.3, "mean_absolute_difference_in_changes_between_members_as_percent_of_their_mean_size": 21.7}, "LAK against r²SCAN": {"on_each_member's_sign": {"agree": 3, "disagree": 0}, "on_each_pair's_order": {"agree": 3, "disagree": 0}, "mean_difference": -5.03, "mean_absolute_difference_as_percent_of_the_mean_size": 8.0, "mean_absolute_difference_in_changes_between_members_as_percent_of_their_mean_size": 7.5}, "HSE06 against r²SCAN": {"on_each_member's_sign": {"agree": 3, "disagree": 0}, "on_each_pair's_order": {"agree": 3, "disagree": 0}, "mean_difference": 18.3, "mean_absolute_difference_as_percent_of_the_mean_size": 29.6, "mean_absolute_difference_in_changes_between_members_as_percent_of_their_mean_size": 79.8}, "r²SCAN with spin–orbit coupling against r²SCAN": {"on_each_member's_sign": {"agree": 3, "disagree": 0}, "on_each_pair's_order": {"agree": 3, "disagree": 0}, "mean_difference": 11.4, "mean_absolute_difference_as_percent_of_the_mean_size": 18.1, "mean_absolute_difference_in_changes_between_members_as_percent_of_their_mean_size": 33.7}}}, {"quantity": "the transverse magnetoresistance at 295 K, in 10 T and for a path of 10 nm, in %", "methods_and_checks": ["Plane-wave PAW DFT, on perfect crystals at zero pressure, some of which may really be disordered, or stable only at another pressure or temperature. The main method is r²SCAN. Every method takes the main one's 0 K lattice. The transport is semiclassical, and the scattering isn't calculated: all states are assumed to have equal paths. It's a mean over three axes at right angles, and has no lab check."], "members": [{"member": "TiPt3 (P6_3/mmc)", "r²SCAN": 3.3, "PBEsol": 4.1, "LAK": 3.2, "HSE06": 2.7, "r²SCAN with spin–orbit coupling": 2.9}, {"member": "ZrPt3 (P6_3/mmc)", "r²SCAN": 1.5, "PBEsol": 1.5, "LAK": 1.5, "HSE06": 1.4, "r²SCAN with spin–orbit coupling": 1.4}, {"member": "HfPt3 (P6_3/mmc)", "r²SCAN": 1.5, "PBEsol": 1.6, "LAK": 1.5, "HSE06": 1.4, "r²SCAN with spin–orbit coupling": 1.7}], "agreement": {"margin": 0.01, "all methods": {"on_each_member's_sign": {"agree": 3, "disagree": 0}, "on_each_pair's_order": {"agree": 2, "disagree": 0, "too_close_to_tell": 1}}, "PBEsol against r²SCAN": {"on_each_member's_sign": {"agree": 3, "disagree": 0}, "on_each_pair's_order": {"agree": 2, "disagree": 0, "too_close_to_tell": 1}, "mean_difference": 0.3, "mean_absolute_difference_as_percent_of_the_mean_size": 14.3, "mean_absolute_difference_in_changes_between_members_as_percent_of_their_mean_size": 44.4}, "LAK against r²SCAN": {"on_each_member's_sign": {"agree": 3, "disagree": 0}, "on_each_pair's_order": {"agree": 2, "disagree": 0, "too_close_to_tell": 1}, "mean_difference": -0.0333, "mean_absolute_difference_as_percent_of_the_mean_size": 1.6, "mean_absolute_difference_in_changes_between_members_as_percent_of_their_mean_size": 5.6}, "HSE06 against r²SCAN": {"on_each_member's_sign": {"agree": 3, "disagree": 0}, "on_each_pair's_order": {"agree": 2, "disagree": 0, "too_close_to_tell": 1}, "mean_difference": -0.267, "mean_absolute_difference_as_percent_of_the_mean_size": 12.7, "mean_absolute_difference_in_changes_between_members_as_percent_of_their_mean_size": 27.8}, "r²SCAN with spin–orbit coupling against r²SCAN": {"on_each_member's_sign": {"agree": 3, "disagree": 0}, "on_each_pair's_order": {"agree": 2, "disagree": 0, "too_close_to_tell": 1}, "mean_difference": -0.1, "mean_absolute_difference_as_percent_of_the_mean_size": 11.1, "mean_absolute_difference_in_changes_between_members_as_percent_of_their_mean_size": 33.3}}}]}